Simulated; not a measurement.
{"formula": "YMnO3", "space_group": "P6_3cm", "property": "the band gap in the modified Becke–Johnson potential, a semilocal stand-in for a hybrid", "method": {"name": "the mBJ potential, starting from the crystal as relaxed in r²SCAN+U (U = 1.7 eV on Mn)", "program": "VASP 6.6.1", "run_in": "mBJ", "in_general": "Tran and Blaha's potential (2009) is made for gaps. It is self-consistent on the ground state's structure and magnetic order, without spin–orbit coupling. In our tests against measured gaps, it erred by 0.2 eV without bias for 29 common s–p semiconductors, where r²SCAN was 0.55 too low. mBJ averaged 0.7 too low for wide-gap insulators, 0.4 for empty d shells and 1.3 for copper(I). Open d shells can be far off. VASP gives the potential and its levels, and our own scripts find the band edges.", "caveats": ["The authors of mBJ fitted its two parameters to the measured band gaps of 23 solids, and this crystal may have been among them."]}, "structure": {"cell": {"a": 6.138, "c": 11.446}, "sites": [["Y", "2a", 0, 0, 0], ["Y", "4b", "1/3", "2/3", 0.044], ["Mn", "6c", 0.3338, 0, 0.2753], ["O", "2a", 0, 0, 0.2986], ["O", "4b", "1/3", "2/3", 0.2561], ["O", "6c", 0.3066, 0, 0.1122], ["O", "6c", 0.3596, 0, 0.4383]], "relaxed_in": "r²SCAN+U (U = 1.7 eV on Mn)", "starting_structure": "a measured one from the Crystallography Open Database"}, "values": {"band_gap_in_mBJ_in_eV": 2.03, "excess_of_the_least_direct_gap_over_the_band_gap_in_mBJ_in_eV": 0}, "notes_on_the_results": {"notes": ["Band gap in mBJ, by VASP, on the structure and in the magnetic order that r²SCAN+U gave: 2.03 eV, direct, at Γ. Both edges belong to the majority spin. It has no U, but was started by a run in r²SCAN with one, in the ground state's filling of the d orbitals, and kept that filling.", "The potential's strength c, which follows from the cell's mean of |∇ρ|/ρ, is 1.41. Becke and Johnson's own potential has c = 1.", "Band gap in r²SCAN+U itself, by our DFT code in the ground state: 1.30 eV, direct, at Γ.", "Moments within atomic spheres in mBJ: Mn 3.20 μB (r²SCAN+U has 3.25)."], "on_the_method": {"caveats": ["Its ground state is ferrimagnetic by opposed spins, unequal in size or number, on sites that are all alike in the starting structure."]}}, "run_times": {"this_calculation": ["VASP, mBJ ground state and band-edge search, including its r²SCAN+U start (30 atoms, 32 k-points, spin-polarised): 45 min on 16 vCPUs (AMD EPYC)."]}}